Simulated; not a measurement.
{"title": "SiHCl₂* → SiHCl* + Cl*, at the two atoms of one dimer (Ge–SiHCl₂ and Ge–H) on Si(001)-2×1, with its top layer of Ge", "sort": "decomposition of an adsorbed fragment", "process": "epitaxy on Si from the vapour, or its doping, pretreatment or contamination", "equation": "SiHCl₂* → SiHCl* + Cl*", "surface": "Si(001)-2×1, with its top layer of Ge: rows of dimers, eight to a cell. It is clean but for the reacting site. The site is the two atoms of one dimer (Ge and Ge), of which the first bears SiHCl₂ and the second H. In the equation, * marks a group on the surface.", "series": [{"series": "decomposition of an adsorbed fragment, as the reaction changes (crystal: Si; face: (001)-2×1; cover of the other sites: none; site: the two atoms of one dimer; other atom's group: H; top layers: with its top layer of Ge)", "what_changes": "the reaction", "here": "SiHCl₂* → SiHCl* + Cl*, at the two atoms of one dimer (Ge–SiHCl₂ and Ge–H)"}, {"series": "decomposition of an adsorbed fragment, as the top layers change (reaction: SiHCl₂* → SiHCl* + Cl*; crystal: Si; face: (001)-2×1; cover of the other sites: none; site: the two atoms of one dimer; other atom's group: H)", "what_changes": "the top layers", "here": "with its top layer of Ge, at the two atoms of one dimer (Ge–SiHCl₂ and Ge–H)"}], "method": {"slab": "The slab has 7 atomic layers, and was built at the bulk's r²SCAN+rVV10 lattice constants. Its lowest two layers are held, as is the underside's ending of H. The top's reconstruction and cover were chosen, and weren't tested against others. For this record DFT relaxed all but the 64 held atoms of the slab's 149 (Ge₁₆Si₉₇H₃₄Cl₂), in a periodic cell of 15.37 by 15.37 Å at 90° (2.36 nm²) that is 25 Å high.", "dft": "Plane-wave PAW DFT in our DFT code, with a cutoff of 510 eV (around which the plane waves fade out), the single k-point (0.25, 0.25), Gaussian smearing of 0.02 eV and a dipole correction. Structures were converged on r²SCAN+rVV10's own forces, to 0.03 eV/Å unless a doubt says otherwise, by our optimiser, in which a learned potential only chooses the next point. Each energy is then a single point with a search for lower electronic states, magnetic ones included. The values in HSE06-D3(BJ), rev-vdW-DF2 and RPBE are such single points on r²SCAN+rVV10's structures, and not those methods' own minima or saddles. RPBE has no dispersion term, so can put a state that dispersion binds, as it does a large adsorbed molecule, far too high.", "search": "Paths were searched with the potential PET-MAD (PET-MAD-S 1.6, learned from r²SCAN without spin), with D3(BJ) added. From 13 choices of reacting atoms it relaxed 104 poses with the bonds half made, tried to climb from 16 of them to saddles, and drove the bonds from 10 other starts, and found 10 paths, repeats included. The choices were of these sorts: the group's Cl moves to a surface Ge atom that is two bonds from its site, and its Si atom bonds to a surface Ge atom that is bonded to its site; the group's Cl moves to a surface Ge atom that is two bonds from its site, and its Si atom bonds to a surface Ge atom that is two bonds from its site; the group's Cl moves to a surface Ge atom that is two bonds from its site, and its Si atom bonds to a surface Ge atom that is three or more bonds from its site; the group's Cl moves to a surface Ge atom that is three or more bonds from its site, and its Si atom bonds to a surface Ge atom that is bonded to its site; the group's Cl moves to a surface Ge atom that is three or more bonds from its site, and its Si atom bonds to a surface Ge atom that is two bonds from its site; the group's Cl moves to a surface Ge atom that is three or more bonds from its site, and its Si atom bonds to a surface Ge atom that is three or more bonds from its site. 3 of the lowest paths were then tried in DFT. The record gives one that runs downhill from the gas if there is one, and otherwise the lowest, preferring those without side reactions. Each saddle has a negative curvature in DFT, and was followed down on both sides. A lower path, or another reaction altogether, may exist.", "zero_point_terms": "They are harmonic, from the vibrations of 13 atoms at and around the reacting bonds, with all the others held. Each is for r²SCAN+rVV10's own states, and needn't suit a method whose value is between others.", "warnings": "The optimiser's points go through the program's interface for dynamics, which can warn of a trajectory's energy whenever the search jumps to an unrelated structure. A real change of electronic state at a given structure shows against its single point, and is then listed as a doubt."}, "known_errors": ["This sort of step missed our check against measurements. Against a barrier that we estimated from the measured lifetime of SiH₃ on Si(001) and an assumed prefactor, with zero-point terms added and the lowest of our mechanisms, r²SCAN+rVV10 was 0.34 eV too low (36% of its size). On the same structures the error was 0.34 eV (37%) in HSE06-D3(BJ), 0.53 eV (56%) in rev-vdW-DF2, 0.40 eV (43%) in RPBE.", "In 94 random steps of this kind, a second search with two to four times the tries found a path more than 0.1 eV lower, or one with no barrier, in 6, where barriers averaged 1.0 eV. Six slower ones hadn't ended, and neither search can find a mechanism that wasn't among its routes.", "On our structures, mostly of non-metals, VASP's single points repeated 133 of r²SCAN+rVV10's barriers to 0.008 eV on average (1% of their mean size), and 159 reaction energies to 0.012 eV (1%). A finer k-mesh moved such values by under 0.01 eV on average (under 1%), and by 0.17 eV at most.", "Energies are electronic ones, extrapolated to no smearing, with no zero-point, thermal or entropy terms and no spin–orbit coupling. They hold for this slab and coverage, and the slab's size wasn't varied for this case."], "reacting_bonds": {"site_and_mechanism": "the group's Cl moves to a surface Ge atom that is three or more bonds from its site, and its Si atom bonds to a surface Ge atom that is two bonds from its site", "bonds_to_form": ["Cl147–Ge10", "Si146–Ge15"], "bonds_to_break": ["Si146–Cl147"]}, "outcome": "One saddle was found on the path.", "values": [{"quantity": "barrier", "definition": "The energy of the saddle less that of the surface before the step. The path itself starts 0.05 eV above the latter, and no barrier between those two was calculated.", "eV": {"r²SCAN+rVV10": 0.79, "HSE06-D3(BJ)": 0.82, "rev-vdW-DF2": 0.73, "RPBE": 0.88}, "agreement": "The slab's 3 methods with dispersion span 0.09 eV, or 11% of r²SCAN+rVV10's value.", "zero_point_term_to_add_eV": {"r²SCAN+rVV10": -0.02}}, {"quantity": "reverse barrier", "definition": "The energy of the saddle less that of the path's end.", "eV": {"r²SCAN+rVV10": 0.43, "HSE06-D3(BJ)": 0.4, "rev-vdW-DF2": 0.29, "RPBE": 0.44}, "agreement": "The slab's 3 methods with dispersion span 0.14 eV, or 33% of r²SCAN+rVV10's value.", "zero_point_term_to_add_eV": {"r²SCAN+rVV10": -0.02}}, {"quantity": "reaction energy", "definition": "The energy of the path's end less that of the surface before the step. It's negative where the step releases energy. The product is the minimum in which this path ends, and may not be the lowest.", "eV": {"r²SCAN+rVV10": 0.36, "HSE06-D3(BJ)": 0.42, "rev-vdW-DF2": 0.44, "RPBE": 0.44}, "agreement": "The slab's 3 methods with dispersion agree on the sign, and span 0.08 eV, or 22% of r²SCAN+rVV10's value. RPBE, without dispersion, has the same sign as r²SCAN+rVV10.", "zero_point_term_to_add_eV": {"r²SCAN+rVV10": 0.0}}, {"quantity": "reaction energy to the lowest product found", "definition": "The same equation's energy, to the lowest product of a separate search over sites and conformers, which a learned potential proposed and DFT relaxed. No path to that product was calculated. This case's series take this value. Its route or site, before it relaxed: the group's Cl moves to a surface Ge atom that is three or more bonds from its site, and its Si atom bonds to a surface Ge atom that is two bonds from its site. In it Ge7 is bonded to Si23, Si146, Si19 and Ge8; Ge8 is bonded to Cl147, Si24, Si20 and Ge7; Si146 is bonded to H149, Cl148, Ge11 and Ge7; Cl147 is bonded to Ge8.", "eV": {"r²SCAN+rVV10": -0.03, "HSE06-D3(BJ)": -0.01, "rev-vdW-DF2": 0.09, "RPBE": -0.01}, "agreement": "The slab's 3 methods with dispersion lie on both sides of zero, and span 0.12 eV."}], "rate_constants": {"about": "log₁₀ of rates in s⁻¹ over one saddle at one site, by harmonic transition-state theory. Each takes its method's energies, and r²SCAN+rVV10's quantum vibrations of the atoms that the zero-point terms cover, with those under 50 cm⁻¹ raised to that. The spread is that of the methods with dispersion. It isn't the whole error, since tunnelling, other paths, anharmonic motion and the other atoms' entropy are left out. None is given where a barrier is too low for the theory, or from a molecule that the method binds by under 3kT. They haven't been checked against measurements, and aren't rates of growth or etching.", "tables": [{"of": "From the surface before the step over the saddle.", "rates": [{"celsius": 400, "log10_per_second": {"r²SCAN+rVV10": 6.5, "HSE06-D3(BJ)": 6.3, "rev-vdW-DF2": 7.0, "RPBE": 5.8}, "spread_in_decades": 0.7}, {"celsius": 600, "log10_per_second": {"r²SCAN+rVV10": 7.8, "HSE06-D3(BJ)": 7.7, "rev-vdW-DF2": 8.2, "RPBE": 7.3}, "spread_in_decades": 0.5}, {"celsius": 800, "log10_per_second": {"r²SCAN+rVV10": 8.7, "HSE06-D3(BJ)": 8.5, "rev-vdW-DF2": 9.0, "RPBE": 8.3}, "spread_in_decades": 0.5}, {"celsius": 1000, "log10_per_second": {"r²SCAN+rVV10": 9.3, "HSE06-D3(BJ)": 9.1, "rev-vdW-DF2": 9.5, "RPBE": 8.9}, "spread_in_decades": 0.4}]}, {"of": "Backwards from the path's end over the saddle.", "rates": [{"celsius": 400, "log10_per_second": {"r²SCAN+rVV10": 9.6, "HSE06-D3(BJ)": 9.8, "rev-vdW-DF2": 10.6, "RPBE": 9.4}, "spread_in_decades": 1.0}, {"celsius": 600, "log10_per_second": {"r²SCAN+rVV10": 10.3, "HSE06-D3(BJ)": 10.5, "rev-vdW-DF2": 11.1, "RPBE": 10.2}, "spread_in_decades": 0.8}, {"celsius": 800, "log10_per_second": {"r²SCAN+rVV10": 10.7, "HSE06-D3(BJ)": 10.9, "rev-vdW-DF2": 11.4, "RPBE": 10.7}, "spread_in_decades": 0.7}, {"celsius": 1000, "log10_per_second": {"r²SCAN+rVV10": 11.1, "HSE06-D3(BJ)": 11.2, "rev-vdW-DF2": 11.6, "RPBE": 11.0}, "spread_in_decades": 0.5}]}]}, "notes": ["The search met a form of the surface 0.10 eV below the one that it began from, and energies count from the lower. A state that doesn't share that form may be too high by about as much."], "states": {"about": "All of these are r²SCAN+rVV10's, unless a key names another method. An atom's number is its place in the cell, and a bonded neighbour is any atom within about 1.3 times the sum of the covalent radii, which at a saddle can be a mere contact. Energies count from the surface before the step, with any arriving gas far away. An imaginary wavenumber is from DFT's curvature along a direction that the optimiser's model gave, so its size is a lower limit. Stiff vibrations are the harmonic ones above 1300 cm⁻¹, of the atoms around the reacting bonds alone. Bader's charges are left out where their basins were doubtful, and on a slab with covalent bonds between like atoms, where their signs can mislead. Löwdin's are on another scale, and are too positive by the electrons that their orbitals miss, as their mean shows. A slab's gap and edges are those of the whole thin slab at its k-points, surface states and underside included, so they aren't the material's own. Those points omit Γ, so they can overstate even the slab's gap, and serve only to compare states. The dipole is the whole cell's, and is positive where its positive end is on top.", "in_order": [{"state": "the surface before the step", "is": "a minimum", "energy_eV": 0.0, "lengths_Å": {"Cl147–Ge10": 3.44, "Si146–Ge15": 5.06, "Si146–Cl147": 2.07}, "stiff_vibrations_per_cm": [2237], "bonded_neighbours_Å": {"Ge10": "Si22 2.37, Si26 2.37, Ge9 2.52", "Ge15": "Si31 2.36, Si27 2.37, Ge16 2.50", "Si146": "H149 1.48, Cl148 2.07, Cl147 2.07, Ge11 2.37", "Cl147": "Si146 2.07"}, "loewdin_charges_e": {"Ge10": 0.19, "Ge15": 0.18, "Si146": 0.82, "Cl147": -0.22, "mean of all atoms": 0.04}, "gap_eV": {"r²SCAN+rVV10": 0.93, "HSE06-D3(BJ)": 1.35}, "band_edges_from_the_vacuum_eV": {"r²SCAN+rVV10": {"highest_filled": -5.34, "lowest_empty": -4.4}, "HSE06-D3(BJ)": {"highest_filled": -5.51, "lowest_empty": -4.16}}, "dipole_e_Å": -0.05}, {"state": "the path's start", "is": "a minimum", "energy_eV": 0.05, "lengths_Å": {"Cl147–Ge10": 3.49, "Si146–Ge15": 4.28, "Si146–Cl147": 2.08}}, {"state": "the saddle", "is": "a saddle", "energy_eV": 0.79, "lengths_Å": {"Cl147–Ge10": 2.38, "Si146–Ge15": 2.82, "Si146–Cl147": 2.63}, "angles_deg": {"Si146–Cl147–Ge10": 114, "Cl147–Si146–Ge15": 153}, "imaginary_wavenumber_per_cm": 184, "stiff_vibrations_per_cm": [2176], "bonded_neighbours_Å": {"Ge10": "Si22 2.38, Si26 2.39, Cl147 2.38, Ge9 2.64", "Ge15": "Si27 2.44, Si31 2.45, Si146 2.82, Ge16 2.49", "Si146": "H149 1.48, Cl148 2.04, Cl147 2.63, Ge11 2.42, Ge15 2.82", "Cl147": "Ge10 2.38, Si146 2.63"}, "loewdin_charges_e": {"Ge10": 0.21, "Ge15": -0.16, "Si146": 0.67, "Cl147": -0.24, "mean of all atoms": 0.04}, "gap_eV": {"r²SCAN+rVV10": 0.81, "HSE06-D3(BJ)": 1.19}, "dipole_e_Å": -0.15}, {"state": "the path's end", "is": "a minimum", "energy_eV": 0.36, "lengths_Å": {"Cl147–Ge10": 2.22, "Si146–Ge15": 2.44, "Si146–Cl147": 3.94}, "stiff_vibrations_per_cm": [2191], "bonded_neighbours_Å": {"Ge10": "Cl147 2.22, Si22 2.39, Si26 2.40, Ge9 2.58", "Ge15": "Si27 2.41, Si31 2.42, Si146 2.44, Ge16 2.47", "Si146": "H149 1.49, Cl148 2.06, Ge11 2.43, Ge15 2.44", "Cl147": "Ge10 2.22"}, "loewdin_charges_e": {"Ge10": 0.25, "Ge15": -0.09, "Si146": 0.6, "Cl147": -0.3, "mean of all atoms": 0.04}, "gap_eV": {"r²SCAN+rVV10": 0.58, "HSE06-D3(BJ)": 0.92}, "dipole_e_Å": -0.34}]}, "structures": {"about": "Positions in Å of the reacting groups and the atoms that hold them, with the vacuum along +z. The slab is periodic in its plane, so two bonded atoms may be printed a cell apart. The minima and saddles are r²SCAN+rVV10's.", "the path's start": "Ge9 0.54 7.68 15.42; Ge10 2.94 7.69 14.61; Ge11 8.28 7.70 14.96; Ge15 8.16 11.52 15.39; Ge16 10.54 11.58 14.62; Si22 3.77 5.63 13.78; Si26 3.78 9.74 13.79; Si27 7.78 9.71 13.77; Si31 7.75 13.33 13.79; Si146 7.36 7.70 17.14; Cl147 5.41 7.00 16.99; Cl148 8.39 6.45 18.40; H149 7.26 9.01 17.81", "the saddle": "Ge9 0.68 7.69 15.51; Ge10 3.23 7.68 14.86; Ge11 8.18 7.79 14.90; Ge15 8.21 11.34 15.25; Ge16 10.61 11.57 14.61; Si22 3.75 5.65 13.75; Si26 3.79 9.73 13.76; Si27 7.81 9.69 13.51; Si31 7.70 13.29 13.86; Si146 6.86 9.14 16.40; Cl147 4.78 7.55 16.66; Cl148 7.05 9.34 18.42; H149 5.77 9.98 15.83", "the path's end": "Ge9 0.57 7.69 15.46; Ge10 3.10 7.68 14.97; Ge11 8.30 7.84 15.01; Ge15 8.31 11.37 15.04; Ge16 10.73 11.56 14.59; Si22 3.72 5.68 13.80; Si26 3.76 9.68 13.82; Si27 7.80 9.61 13.47; Si31 7.69 13.38 13.84; Si146 7.53 9.58 16.51; Cl147 4.14 7.60 16.93; Cl148 7.98 9.60 18.51; H149 6.05 9.71 16.35"}, "run_times": ["relaxations with the learned potential PET-MAD and D3(BJ) (149 atoms): 37 s on 8 vCPUs (AMD EPYC).", "r²SCAN+rVV10 relaxation in our DFT code, with the learned potential PET-MAD choosing the steps, 18 runs (149 to 151 atoms): 56 to 809 s each on 16 vCPUs (AMD EPYC, Intel Xeon).", "r²SCAN+rVV10 single point in our DFT code, with a search for lower electronic states, 22 runs (149 atoms): 107 to 1,022 s each on 16 vCPUs (AMD EPYC, Intel Xeon).", "search for the step's paths with the learned potential PET-MAD and D3(BJ) (149 atoms): 4,123 s on 16 vCPUs (AMD EPYC).", "r²SCAN+rVV10 search for saddles and their ends in our DFT code, with the learned potential PET-MAD choosing the steps, 2 runs (149 atoms): 1,454 to 2,528 s each on 16 vCPUs (Intel Xeon).", "rev-vdW-DF2 single point in our DFT code, with a search for lower electronic states, 2 runs (149 atoms): 79 to 110 s each on 16 vCPUs (AMD EPYC, Intel Xeon).", "RPBE single point in our DFT code, with a search for lower electronic states, 2 runs (149 atoms): 61 to 84 s each on 16 vCPUs (AMD EPYC).", "HSE06-D3(BJ) single point in our DFT code, with a search for lower electronic states (149 atoms): 25 s on one H100.", "rev-vdW-DF2 single points on 2 structures in our DFT code, with a search for lower electronic states, 2 runs (149 atoms): 179 to 559 s each on 16 vCPUs (AMD EPYC).", "RPBE single points on 2 structures in our DFT code, with a search for lower electronic states, 2 runs (149 atoms): 150 to 325 s each on 16 vCPUs (AMD EPYC).", "HSE06-D3(BJ) single points on 2 structures in our DFT code, with a search for lower electronic states (149 atoms): 1,945 s on 16 vCPUs (AMD EPYC).", "r²SCAN+rVV10 force constants by finite differences in our DFT code, 5 runs (149 atoms): 882 to 3,879 s each on 16 vCPUs (AMD EPYC, Intel Xeon).", "HSE06-D3(BJ) single points on 2 structures in our DFT code, with a search for lower electronic states (149 atoms): 51 s on one H100.", "search for the lowest product with the learned potential PET-MAD and D3(BJ) (149 atoms): 603 s on 16 vCPUs (AMD EPYC).", "HSE06-D3(BJ) single point in our DFT code, with a search for lower electronic states (149 atoms): 1,437 s on 16 vCPUs (Intel Xeon)."]}